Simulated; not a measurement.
{"formula": "CoBr2·6H2O", "space_group": "C2/m", "property": "Bader charges", "method": {"name": "r²SCAN+U+rVV10 (U = 2.3 eV on Co), with Bader's analysis of the density", "program": "our DFT code", "known_error": "In our tests on over 100 crystals, our DFT code's and VASP's mean charges of an element differed by 0.01 e in the median, and by about 0.3 e at most, in perchlorates, where our DFT code's match a calculation with all the electrons."}, "notes": ["A Bader charge is not an oxidation state: in a salt it's usually smaller, and in an alloy it also counts how the atoms share the space.", "Our own script averages the atoms' charges, and gives any maximum of the density on a bond between two like atoms of a non-metal or metalloid to those atoms.", "The remaining notes are on the crystal's structure and ground state.", "In our tests on oxides, the gap in r²SCAN with a U missed measured ones by 0.5 eV on average, and was about as often too wide as too narrow.", "r²SCAN+U+rVV10 can choose the wrong magnetic order, or give one to a crystal that really has none."], "structure": {"cell": {"a": 10.941, "b": 7.08, "c": 6.723, "beta": 125.88}, "sites": [["Co", "2a", 0, 0, 0], ["O", "4i", 0.2941, 0, 0.7073], ["O", "8j", 0.0411, 0.201, 0.2567], ["H", "4i", 0.1941, 0, 0.5524], ["H", "4i", 0.279, 0, 0.8373], ["H", "8j", 0.0456, 0.2599, 0.7616], ["H", "8j", 0.1072, 0.3068, 0.2787], ["Br", "4i", 0.2862, 0, 0.1846]], "relaxed_in": "r²SCAN+U+rVV10 (U = 2.3 eV on Co)", "starting_structure": "a calculated one from the Materials Project"}, "values": {"mean_charges_e": {"Co": 1.38, "O": -1.25, "H": 0.62, "Br": -0.69}, "mean_basin_volumes_Å3": {"Co": 9.9, "O": 17.3, "H": 2.0, "Br": 35.9}}, "ground_state": {"method": "r²SCAN+U+rVV10", "program": "our DFT code", "energy_above_hull_meV_per_atom": 0, "magnetic_order": "antiferromagnetic"}, "run_times": {"this_property": ["Our DFT code, r²SCAN+U+rVV10 single point with Bader charges (42 atoms, 96 k-points, spin-polarised): 41 s on 16 vCPUs (AMD EPYC)."]}}